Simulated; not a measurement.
{"formula": "KAcSnBr6", "space_group": "P4_2nm", "property": "orbital make-up of the electronic states", "method": {"name": "r²SCAN+rVV10, with Löwdin's projections of the states", "program": "our DFT code", "known_error": "In our tests on 61 crystals, our DFT code and VASP agreed within 0.05 eV on a centre and 1 point on a share nine times in ten, but another choice of orbitals often changes a share by 10 to 60% of itself, and typically moves a centre by 0.1 eV, or by 0.3 for an early metal's d and 0.7 for a metal's p."}, "notes": ["Our DFT code projects the states on free atoms' orbitals, made orthogonal by Löwdin's method, and our own script averages over energy, so counts and shares are approximate.", "A shell's centre is the mean energy of the middle 80% of its filled states, over all its element's atoms, and its marks are the means around their 10% and 90% points. Its count includes its share of the bonds, so a formally empty shell has one too.", "Energies are from the valence-band top, and states are counted down to −12 eV, or −17 for K 3p, Ac 6d, Sn 5s, Sn 5p and Br 4p. A shell may have gaps between its marks, so its centre is a mean and needn't be a level. Weight in a distant band can pull a mark far out, and the centre too.", "The shares of the highest filled and the lowest empty state are means over any states that are degenerate with them. Those within 0.3 eV can differ, since a flatter band nearby can outweigh that state.", "The rest of the states lies in shells that aren't named, such as most elements' outer s, or in no orbital, as between the atoms. Most metals' empty p shells aren't projected on, so their neighbours' counts and shares take in part of that weight.", "The d shell of Ac is wide enough to take in part of the neighbours' states, so its weight in the filled states can be too high.", "The f shell of Ac is empty in the free atom, so its count is mixed in from other states, and its weight in the filled states depends much on the projection.", "These states are calculated without spin–orbit coupling, which would split Br 4p and Sn 5p.", "The remaining notes are on the crystal's structure and ground state.", "The gap of a halide in r²SCAN+rVV10 is typically 25 to 35% too narrow, by our tests.", "With spin–orbit coupling a gap in r²SCAN+rVV10 is usually too narrow, so it needn't be nearer the real one than the gap without."], "values": {"filled_shells": {"K 3p": {"electrons_per_atom": 6.0, "centre_eV": -12.32, "lower_mark_eV": -12.5, "upper_mark_eV": -12.3}, "Ac 6d": {"electrons_per_atom": 1.6, "centre_eV": null, "lower_mark_eV": null, "upper_mark_eV": -1.3}, "Ac 5f": {"electrons_per_atom": 0.4, "centre_eV": -1.58, "lower_mark_eV": -2.6, "upper_mark_eV": -0.7}, "Sn 5s": {"electrons_per_atom": 2.0, "centre_eV": -4.61, "lower_mark_eV": -6.6, "upper_mark_eV": -0.1}, "Sn 5p": {"electrons_per_atom": 1.4, "centre_eV": null, "lower_mark_eV": null, "upper_mark_eV": -2.3}, "Br 4p": {"electrons_per_atom": 5.4, "centre_eV": -1.82, "lower_mark_eV": -3.0, "upper_mark_eV": -1.0}}, "shares_within_0.3_eV_of_the_valence_band_top_percent": {"Br 4p": 63, "Sn 5s": 28, "Ac 6d": 4, "Ac 5f": 2, "the rest": 3}, "shares_within_0.3_eV_of_the_conduction_band_bottom_percent": {"Sn 5p": 56, "Ac 6d": 21, "Br 4p": 9, "Ac 5f": 2, "the rest": 12}, "shares_of_the_highest_filled_state_percent": {"Br 4p": 65, "Sn 5s": 28, "Ac 6d": 3, "Ac 5f": 2, "the rest": 2}, "shares_of_the_lowest_empty_state_percent": {"Sn 5p": 52, "Ac 6d": 28, "Br 4p": 7, "Ac 5f": 1, "the rest": 12}}, "structure": {"cell": {"a": 7.153, "c": 13.963}, "sites": [["K", "2a", 0, 0, 0], ["Ac", "2a", 0, 0, 0.3337], ["Sn", "2a", 0, 0, 0.6661], ["Br", "4c", 0.1878, 0.1878, 0.5041], ["Br", "4c", 0.201, 0.201, 0.8233], ["Br", "4c", 0.2067, 0.2067, 0.1757]], "relaxed_in": "r²SCAN+rVV10", "starting_structure": "a calculated one from the Alexandria database"}, "ground_state": {"method": "r²SCAN+rVV10", "program": "our DFT code", "energy_above_hull_meV_per_atom": 108, "magnetic_order": "none"}, "notes_on_the_results": {"notes": ["Part of Ac 6d lies far down, among the s bands, which pull its lower mark down to −14.1 eV, and can pull its centre too, which comes out at −4.00 eV, so neither is given as a value.", "Part of Sn 5p lies far down, among the s bands, which pull its lower mark down to −13.9 eV, and can pull its centre too, which comes out at −3.96 eV, so neither is given as a value.", "The highest energy at which K 3p holds most of the states is −12.29 eV, and the next band begins 6.15 eV above that."]}, "run_times": {"this_property": ["Our DFT code, r²SCAN+rVV10 single point with density of states (18 atoms, 48 k-points, 256-point k-mesh for the density of states): 1.7 min on 16 vCPUs (Intel Xeon)."]}}